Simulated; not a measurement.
{"formula": "RbC8", "space_group": "Fddd", "property": "relaxed structure and formation energy", "method": {"name": "r²SCAN", "program": "our DFT code", "known_error": "On alloys and other crystals with few anions or none in our tests, it missed measured formation enthalpies by 0.05 eV per atom and volumes by 1.5% on average. Its competing phases and elements may have used one too. Put on one zero, their energies agreed within 0.13 meV per atom in nine of ten, but about one magnetic run in fifty ended in another state."}, "notes": ["A learned potential took the relaxation's first steps, and DFT finished it. No distortion of lower symmetry was looked for, except any that an order of spins or orbitals brings, so the crystal may be unstable against one.", "The hull is built from a list of measured and predicted phases of these elements, in the same method. Most of those were relaxed by a learned potential and then loosely by DFT, which in a few left the potential's cell as it was.", "The states at the Fermi level are averaged over about 0.1 eV.", "A label such as C1 counts that element's sites, in the structure's order.", "The formation energy is relative to bcc Rb and graphite."], "values": {"formation_energy_eV_per_atom": -0.059, "energy_above_hull_meV_per_atom": 0, "cohesive_energy_eV_per_atom": 6.91, "band_gap_eV": 0.0, "states_at_fermi_level_per_eV_per_atom": 0.2, "unenhanced_sommerfeld_coefficient_mJ_per_K2_per_mol_of_atoms": 0.46, "density_g_per_cm3": 2.51, "volume_Å3_per_atom": 13.35, "magnetic_order": "none", "dimensions_of_bonding": 3, "is_polar": false, "nearest_neighbours_Å": {"C–C": 1.43, "Rb–C": 3.17}, "neighbours": {"Rb": "12 C (8 at 3.17 and 4 at 3.20 Å)", "C1": "3 C at 1.43 Å and 1 Rb at 3.20 Å", "C2": "3 C at 1.43 Å and 2 Rb at 3.17 Å"}, "lowest_mixture_of_other_formulas": [{"formula": "RbC6", "space_group": "P6_3/mmc", "share_of_atoms": 0.778, "formation_energy_eV_per_atom": -0.047, "structure_is_from": "OQMD"}, {"formula": "C", "share_of_atoms": 0.222}], "energy_above_that_mixture_meV_per_atom": -23}, "measured": ["The measured highest Raman-active phonon that isn't an LO mode is 1490 cm⁻¹, an in-plane carbon mode that non-adiabatic effects raise, at 4 K, by Raman spectroscopy (quoted by Saitta et al., arXiv:0802.4426, 2008).", "The measured superconducting critical temperature is 0.026 K (quoted by Takada, arXiv:1601.02753, 2016).", "Measured: Sommerfeld coefficient 0.646 mJ/(K²·mol of atoms) (low-temperature calorimetry).", "Measured: band gap 0 eV (a metal, no gap).", "Measured: formation enthalpy -11.6 kcal/mol (298 K).", "Measured: formation enthalpy -47.8 kJ/mol.", "Measured: formation enthalpy -11.6 kcal/mol, or -0.0559 eV/atom (298 K)."], "structure": {"origin_choice": 2, "cell": {"a": 4.949, "b": 8.572, "c": 22.651}, "sites": [["Rb", "8a", 0.125, 0.125, 0.125], ["C", "32h", 0.1249, 0.2917, 0.5012], ["C", "32h", 0.125, 0.2916, 1]], "relaxed_in": "r²SCAN", "before_relaxation": {"source": "a calculated one from the Materials Project", "space_group": "Fddd", "origin_choice": 2, "cell": {"a": 4.953, "b": 8.58, "c": 22.455}, "sites": [["Rb", "8a", 0.125, 0.125, 0.125], ["C", "32h", 0.1249, 0.2915, 0.5011], ["C", "32h", 0.1249, 0.2918, 0.9999]]}}, "notes_on_the_results": {"notes": ["An estimate puts this formula's other structure higher. It rests on a stored DFT result in VASP's r²SCAN, shifted by a fit to the scale of our DFT code's r²SCAN. Only the shift depends on a structure that a learned potential relaxed. The nearest is in space group P6/mmm, and is estimated to lie about 10 meV per atom higher.", "The relaxed crystal is itself among the listed phases, one from the Materials Project, and the Materials Project or the COD lists a sample in its space group.", "No moments survive from a start with parallel spins."]}, "run_times": {"relaxation_and_ground_state": ["Our DFT code, r²SCAN single point, 2 runs (18 atoms): 9 s (160 k-points, light settings) and 12 s (36 k-points, spin-polarised) on 4 vCPUs (AMD EPYC).", "Our DFT code, r²SCAN single point, 2 runs (18 atoms): 7 s (160 k-points, spin-polarised, light settings) and 9 s (400 k-points) on 16 vCPUs (AMD EPYC).", "Our DFT code, r²SCAN relaxation (18 atoms, 243 k-points, 7 steps): 11 s on 16 vCPUs (AMD EPYC).", "Our DFT code, r²SCAN single point with band energies (18 atoms, 225 k-points, bands at 176 k-points): 14 s on 16 vCPUs (AMD EPYC).", "Together these used 12 vCPU-minutes."]}}